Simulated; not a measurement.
{"formula": "Fe2As", "space_group": "P4/nmm", "property": "relaxed structure and ground state", "method": {"name": "LDA", "program": "dft", "in_general": "The crystal is relaxed with density functional theory in a plane-wave PAW code, using LDA, the local density approximation, with spin. DFT starts from a learned potential's guess (PET-MAD or PET-OMat) where that lies near the starting structure, and from the starting structure too where the guess goes far. A few collinear magnetic orders are tried wherever a moment survives, and the relaxation keeps the starting symmetry unless such an order lowers it. All this is at 0 K, for perfectly ordered crystals, without zero-point energy, spin–orbit coupling, a Hubbard U or long-range dispersion forces.", "caveats": ["Its PAW files were made for PBE, and in tests two programs' LDA formation energies typically differed by 0.01 eV per atom, and by 0.02 in oxides."]}, "values": {"volume_Å3_per_atom": 11.73, "density_g_per_cm3": 8.8, "formation_energy_eV_per_atom": -0.072, "band_gap_eV": 0.0, "magnetic_order": "antiferromagnetic", "net_spin_moment_μB_per_formula_unit": 0.0, "largest_atomic_spin_moment_μB": 1.73}, "structure": {"origin_choice": 2, "cell": {"a": 3.51, "c": 5.712}, "sites": [["Fe", "2a", 0.75, 0.25, 0], ["Fe", "2c", 0.25, 0.25, 0.33], ["As", "2c", 0.25, 0.25, 0.7322]], "relaxed_in": "LDA", "starting_structure": "a measured one from the Crystallography Open Database", "before_relaxation": {"space_group": "P4/nmm", "origin_choice": 2, "cell": {"a": 3.627, "c": 5.973}, "sites": [["Fe", "2a", 0.75, 0.25, 0], ["Fe", "2c", 0.25, 0.25, 0.33], ["As", "2c", 0.25, 0.25, 0.735]]}}, "measured": ["Measured at an unlisted temperature: a = 3.627 Å and c = 5.973 Å (Arkiv foer Kemi, Mineralogi och Geologi, B 12, 1, 1935; COD 1011298). Cells that old were often given in kX units, and so may be 0.2% too short. The relaxed volume is 10.4% smaller. In the measured cell, the relaxed fractional coordinates put every atom within 0.02 Å of its measured place."], "notes_on_the_results": {"notes": ["Relaxed Fe₂As: space group P4/nmm, 6 atoms in the primitive cell, 11.73 Å³ per atom, 8.80 g/cm³", "Neighbours: Fe1 has 4 As at 2.33 Å and 8 Fe (4 at 2.48 and 4 at 2.58 Å) [FeAs₄ tetrahedron, angles 98 to 116°]. Fe2 has 5 As (1 at 2.30 and 4 at 2.51 Å) and 4 Fe at 2.58 Å. As has 9 Fe (1 at 2.30, 4 at 2.33 and 4 at 2.51 Å).", "DFT ends in this structure both from the starting structure and from a learned potential's guess.", "Formation energy: −0.072 eV per atom, from hcp Fe (space group P6_3/mmc; LDA puts this form 160 meV per atom lower than bcc Fe) and grey As (space group R-3m).", "Magnetism: antiferromagnetic, with no net moment. Spins are parallel out to 2.58 Å, and opposed in all of the Fe2–Fe2 pairs at 3.15 Å and in none of the Fe1–Fe1 pairs at 3.51 Å. The spins form (001) layers 1.9 Å apart, three up and three down. The moments within atomic spheres, whose radii are about 0.4 of each atom's shortest bond and so grow with it, are Fe1 ±1.05, Fe2 ±1.73 μB.", "This is the lowest state found from 19 collinear starts. On the structure relaxed from parallel spins, rougher runs with fewer k-points give the states these energies in meV per Fe, by the share of pairs that are opposed: this order (none of Fe1–Fe1 at 2.47 Å, none of Fe1–Fe2 at 2.58 Å and all of Fe2–Fe2 at 3.15 Å), −14.9; parallel, 0; half of Fe1–Fe1 at 2.47 Å, 1/4 of Fe1–Fe2 at 2.58 Å and half of Fe2–Fe2 at 3.15 Å, +45. With each relaxed and with the full k-points, this state lies 16.5 meV per Fe below parallel spins. The list leaves out further states, from +47 up.", "Band gap (LDA): none, so it is a metal. The density of states at the Fermi level, averaged over about 0.1 eV, is 0.92 per eV per atom."]}, "run_times": {"this_calculation": ["LDA single point, 18 runs: from 4 s (6 atoms, 432 k-points, light settings) to 54 s (12 atoms, 216 k-points, spin-polarised, light settings) on 4 vCPUs, summing to 3.9 min.", "LDA relaxation, 2 runs (6 atoms, spin-polarised): 8 s (192 k-points, 7 steps) and 16 s (490 k-points, 8 steps) on 4 vCPUs.", "LDA relaxation (12 atoms, 256 k-points, spin-polarised, 8 steps): 15 s on 16 vCPUs (Intel Xeon).", "LDA single point, 8 runs (spin-polarised, light settings): from 10 s to 1.7 min (both of those: 6 atoms, 432 k-points) on 4 vCPUs, summing to 5.5 min.", "LDA single point, 3 runs (spin-polarised, light settings): from 24 s (12 atoms, 250 k-points) to 82 s (6 atoms, 384 k-points) on 16 vCPUs, summing to 2.4 min.", "LDA relaxation (12 atoms, 256 k-points, spin-polarised, 5 steps): 35 s on 16 vCPUs (AMD EPYC).", "LDA single point with band energies (12 atoms, 588 k-points, bands at 156 k-points, spin-polarised): 20 s on 16 vCPUs (Intel Xeon).", "Together these used 96 vCPU-minutes."]}}